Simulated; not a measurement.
{"molecule": "Ni(CO)", "what": "How carbonylnickel ionises, takes up an electron and breaks into ions, in the gas", "formula": "CNiO", "ligands": {"CO": "carbonyl"}, "about": "Each species is calculated as one molecule in vacuum, in its lowest form found. Molecules are chosen to fill series, and some have never been made.", "series": ["The ions of M(CO), in the gas", "The ions of NiL (L neutral), in the gas", "The ions of Ni(CO)ₙ, in the gas", "Ions by the loss of CO from M(CO), in the gas", "Ions by the loss of L from NiL (L neutral), in the gas", "Ions by the loss of CO from Ni(CO)ₙ, in the gas"], "method": {"program": "PySCF 2.15.1, with density fitting. Our own code converges most of its orbitals, by direct minimisation, moves the atoms, and does some of its sums in a faster order.", "structures": "Relaxed in ωB97X-D3(BJ) and def2-TZVP (def2-SVP on C and H past 12 atoms), with core potentials beyond Kr, and with diffuse s and p functions for an anion. Differences of its forces gave the harmonic vibrations. Hirshfeld's charges and spins rest on spherical, spin-restricted Hartree–Fock atoms in their ground configurations, with fractional fillings.", "search": "A neutral's shapes, conformers and spins were searched with the learned potential OrbMol-v2, and then with DFT. Each ion was relaxed in its likely spins, first in def2-SVP, from the neutral's structure, from forms that the potential proposed and, with up to 8 atoms, from stretched and bent ones. It's the lowest form that any start reached, even if its bonds changed. Other isomers weren't searched for, and may lie lower.", "energies": "Differences of single points on those structures, with all electrons and scalar relativity (X2C), in x2c-TZVPPall with diffuse s, p and d functions (on H, x2c-TZVPall with a diffuse s). Each electronic state is the lowest found in ωB97X-D3(BJ), and the other methods start from it. Open shells are unrestricted, and so is a singlet where that was found to lower it. The main method is ωB97M-V, whose VV10 term is added after convergence, and B2GP-PLYP is a double hybrid. Each species has the spin that is lowest in ωB97M-V, unless all three other functionals put another lower. PBE0, and r²SCAN more so, tend to spread a hole or an extra electron too widely, which makes such ions too stable. An anion counts only if it holds its electron, in ωB97M-V and at its own structure, since the energy of one that doesn't depends on the basis.", "CCSD(T)": "On BHandHLYP's determinant of the same state, in x2c-QZVPPall with diffuse s to f functions (on H, x2c-TZVPPall with diffuse s and p). The empty orbitals are cut to the natural ones with fillings over about 10⁻⁴, and MP2 adds the rest. The valence is correlated, with the outer core of groups 1 to 12 and the filled d shell of groups 13 and 14. It isn't extrapolated to a complete basis.", "shared_terms": "Every method's value includes the same spin–orbit shift, from two-component X2C with Boettger's screening, in a split-valence basis, with 30% exact and 70% non-collinear Slater exchange, whose spin part is scaled where a transition metal's spin would otherwise change. In tests that scaling itself lowered a state by up to 0.14 eV (2% of an ionisation energy), and which states had it isn't recorded. The shift can also miss much of a degenerate level's lowering, which matters most in small radicals of heavy metals. Adiabatic values and thresholds are for 0 K, with the same unscaled zero-point energies. Vertical ones have none. An affinity is positive where the anion lies below the neutral.", "neutrals_whose_search_was_refined_in_PBE0-D3(BJ)_in_dft": ["Ni(CO)", "CO"]}, "checks_against_measurements": ["On 24 measured vertical ionisation energies of transition metals' compounds (d⁰ and d¹⁰ halides and oxides, metallocenes and two carbonyls), ωB97M-V is off by a mean of 0.22 eV (2.3%), which passes the limit of 5% that was set beforehand, as do its trends. It had no case like this one, so this counts as unchecked.", "On 23 measured adiabatic ionisation energies of transition metals' compounds (small oxides, carbonyls, Cp compounds and three monofluorides), ωB97M-V is off by a mean of 0.22 eV (2.9%), which passes the limit of 5% that was set beforehand, as do its trends. Its mean signed error is -1.8%, and its largest is 0.68 eV. Its differences between related molecules are 16% off, and 37 of the 38 that are clearly not zero have the right sign. The other methods' mean errors are PBE0-D3(BJ) 2.4% on 23, r²SCAN-D4 2.7% on 23, B2GP-PLYP-D3(BJ) 7.1% on 23, CCSD(T) 1.7% on 14.", "On 36 measured adiabatic electron affinities of transition metals' compounds (mostly oxides and carbonyls, with only two halides), ωB97M-V is off by a mean of 0.20 eV (9.8%), which passes the limit of 12% that was set beforehand, as do its trends. Its mean signed error is -5.6%, and its largest is 0.82 eV. Its differences between related molecules are 32% off, and 71 of the 72 that are clearly not zero have the right sign. The other methods' mean errors are PBE0-D3(BJ) 9.5% on 36, r²SCAN-D4 10.7% on 36, B2GP-PLYP-D3(BJ) 18.5% on 36, CCSD(T) 4.9% on 30.", "On 14 measured vertical detachment energies (two thirds of them of metal halides' closed-shell anions), ωB97M-V is off by a mean of 0.13 eV (2.7%), but that is too few to judge. It gave no value for 1 more. Its mean signed error is -2.0%, and its largest is 0.22 eV. Its differences between related molecules are 17% off, and 5 of the 5 that are clearly not zero have the right sign. The other methods' mean errors are PBE0-D3(BJ) 11.1% on 14, r²SCAN-D4 15.0% on 14, B2GP-PLYP-D3(BJ) 5.4% on 14, CCSD(T) 1.2% on 14.", "On 16 measured thresholds of dissociative ionisation (of halomethanes, three hydrides and three carbonyls), ωB97M-V is off by a mean of 0.25 eV (2.1%), which passes the limit of 3% that was set beforehand, as do its trends. It had no case like this one, so this counts as unchecked.", "Vertical affinities and the other thresholds have no check of their own."], "check_of_the_search": "120 of these molecules, of up to 25 atoms, were drawn at random and calculated again from other starts, with twice the search. Of 63 main-group ones, 59 kept their ionisation energies and adiabatic affinity within 0.05 eV (about 0.5% of an ionisation energy), and in 1 a value changed by over 0.2 eV or only one search found the ion. Of 57 with a transition metal, 54 kept their ionisation energies and adiabatic affinity within 0.05 eV (about 0.5% of an ionisation energy), and in none a value changed by over 0.2 eV or only one search found the ion.", "check_in_a_second_code": "Psi4 1.11 repeated ωB97M-V's single points for 56 small molecules drawn at random, from its own first guess and with no search for the electronic state. Of 99 adiabatic ionisation energies and affinities, 88 agree within 0.02 eV (about 0.2% of an ionisation energy, or 1% of an affinity), and 9 differ by over 0.1 eV. In 8 of those Psi4's total energies are the higher, as they would be if it stopped in a higher state. The median difference is 0.3 meV. ", "doubts": ["Some of these results are doubtful; see the notes after them."], "ionisation": {"vertical_ionisation_energy": {"eV": {"ωB97M-V": 7.5, "PBE0-D3(BJ)": 7.6, "r²SCAN-D4": 8.11, "B2GP-PLYP-D3(BJ)": 8.94, "CCSD(T)": 8.03}, "agreement": "They agree on its sign, and span 1.44 eV (19% of ωB97M-V's).", "of_which_eV": {"spin–orbit": -0.01}}, "adiabatic_ionisation_energy": {"eV": {"ωB97M-V": 7.11, "PBE0-D3(BJ)": 7.32, "r²SCAN-D4": 8.04, "B2GP-PLYP-D3(BJ)": 8.67, "CCSD(T)": 7.8}, "agreement": "They agree on its sign, and span 1.56 eV (22% of ωB97M-V's).", "of_which_eV": {"zero-point": -0.01, "spin–orbit": -0.01}}, "the_ion's_relaxation_from_the_neutral's_structure_in_ωB97M-V_eV": -0.38, "the_orbital_that_is_emptied_in_ωB97M-V": {"percent_on": {"Ni 3d": 73, "Ni 4s": 23}, "rms_radius_Å": 1.1, "without_that_electron_it_is_a": "doublet"}}, "attachment": {"vertical_electron_affinity": {"eV": {"ωB97M-V": 0.34, "PBE0-D3(BJ)": 0.58, "r²SCAN-D4": 0.79, "B2GP-PLYP-D3(BJ)": 0.54, "CCSD(T)": 0.48}, "agreement": "They agree on its sign, and span 0.45 eV (132% of ωB97M-V's).", "of_which_eV": {"spin–orbit": 0.0}}, "adiabatic_electron_affinity": {"eV": {"ωB97M-V": 0.38, "PBE0-D3(BJ)": 0.62, "r²SCAN-D4": 0.85, "B2GP-PLYP-D3(BJ)": 0.69, "CCSD(T)": 0.7}, "agreement": "They agree on its sign, and span 0.47 eV (124% of ωB97M-V's).", "of_which_eV": {"zero-point": 0.01, "spin–orbit": 0.0}}, "anion's_vertical_detachment_energy": {"eV": {"ωB97M-V": 0.39, "PBE0-D3(BJ)": 0.62, "r²SCAN-D4": 0.83, "B2GP-PLYP-D3(BJ)": 0.67, "CCSD(T)": 0.67}, "agreement": "They agree on its sign, and span 0.44 eV (113% of ωB97M-V's).", "of_which_eV": {"spin–orbit": 0.0}}, "the_ion's_relaxation_from_the_neutral's_structure_in_ωB97M-V_eV": -0.02, "the_extra_electron's_orbital_in_the_relaxed_anion_in_ωB97M-V": {"percent_on": {"Ni 4s": 45, "C 2s": 10, "Ni 3d": 8, "beyond the free atoms' filled and partly filled shells": 38}, "rms_radius_Å": 2.4, "without_that_electron_it_is_a": "singlet"}}, "breaking": {"a_threshold_is": "The least energy that an electron has to bring, for two parts at rest in their lowest forms. An ion can appear later than that, since no barrier or rate of breaking is calculated, and attachment happens only at the molecule's resonances, which aren't calculated either. A negative threshold means that the step gives out energy. To break a bond into neutrals or an ion pair, an electron usually has to excite the molecule first, which can take several eV more than the energy given. Only the breaks that are listed were calculated, and another, such as one within a ligand or the loss of H2 or HX, may need less.", "breaks": [{"parts": [{"species": "Ni", "name": "nickel atom", "spins": {"Ni": "triplet", "Ni⁺": "doublet", "Ni⁻": "doublet"}, "in_ωB97M-V_eV": {"adiabatic ionisation energy": 7.5, "adiabatic electron affinity": 1.06}}, {"species": "CO", "name": "carbon monoxide", "spins": {"CO": "singlet", "CO⁺": "doublet"}, "in_ωB97M-V_eV": {"adiabatic ionisation energy": 14.21}, "notes": ["No form of CO⁻ was found that holds its electron and lies less than 1 eV above CO, in ωB97X-D3(BJ) and without zero-point energy."]}], "thresholds": [{"bond dissociation energy at 0 K": "Ni(CO) → Ni + CO", "eV": {"ωB97M-V": 1.29, "PBE0-D3(BJ)": 1.39, "r²SCAN-D4": 2.03, "B2GP-PLYP-D3(BJ)": 2.81, "CCSD(T)": 2.01}, "agreement": "They agree on its sign, and span 1.52 eV (118% of ωB97M-V's).", "of_which_eV": {"zero-point": -0.07, "spin–orbit": -0.02}}, {"dissociative ionisation": "e⁻ + Ni(CO) → Ni⁺ + CO + 2 e⁻", "eV": {"ωB97M-V": 8.79, "PBE0-D3(BJ)": 9.22, "r²SCAN-D4": 10.31, "B2GP-PLYP-D3(BJ)": 10.46, "CCSD(T)": 9.6}, "agreement": "They agree on its sign, and span 1.67 eV (19% of ωB97M-V's).", "of_which_eV": {"zero-point": -0.07, "spin–orbit": -0.04}, "dissociation_energy_of_Ni(CO)⁺_into_these_in_ωB97M-V_eV": 1.68}, {"dissociative ionisation": "e⁻ + Ni(CO) → Ni + CO⁺ + 2 e⁻", "eV": {"ωB97M-V": 15.5, "PBE0-D3(BJ)": 15.37, "r²SCAN-D4": 15.86, "B2GP-PLYP-D3(BJ)": 16.83, "CCSD(T)": 16.01}, "agreement": "They agree on its sign, and span 1.46 eV (9% of ωB97M-V's).", "of_which_eV": {"zero-point": -0.07, "spin–orbit": -0.02}, "dissociation_energy_of_Ni(CO)⁺_into_these_in_ωB97M-V_eV": 8.39}, {"dissociative attachment": "e⁻ + Ni(CO) → Ni⁻ + CO", "eV": {"ωB97M-V": 0.23, "PBE0-D3(BJ)": 0.39, "r²SCAN-D4": 1.05, "B2GP-PLYP-D3(BJ)": 1.81, "CCSD(T)": 0.83}, "agreement": "They agree on its sign, and span 1.58 eV (687% of ωB97M-V's).", "of_which_eV": {"zero-point": -0.07, "spin–orbit": -0.04}, "dissociation_energy_of_Ni(CO)⁻_into_these_in_ωB97M-V_eV": 0.6}, {"ion pair": "e⁻ + Ni(CO) → Ni⁻ + CO⁺ + e⁻", "eV": {"ωB97M-V": 14.44, "PBE0-D3(BJ)": 14.36, "r²SCAN-D4": 14.89, "B2GP-PLYP-D3(BJ)": 15.84, "CCSD(T)": 14.83}, "agreement": "They agree on its sign, and span 1.48 eV (10% of ωB97M-V's).", "of_which_eV": {"zero-point": -0.07, "spin–orbit": -0.04}}]}], "notes": ["In ωB97M-V the lowest dissociative ionisation here is e⁻ + Ni(CO) → Ni⁺ + CO + 2 e⁻, at 8.79 eV. It's the lowest in the other methods too."]}, "structures": [{"species": "Ni(CO)", "spin": "singlet", "in_ωB97X-D3(BJ)": {"parts": [{"part": "Ni", "count": 1, "Hirshfeld_charge_e": 0.09}, {"part": "CO", "count": 1, "distances_Å": {"Ni–C": 1.682}, "Hirshfeld_charge_e": -0.09}], "zero_point_energy_eV": 0.212, "harmonic_wavenumbers_cm⁻¹": "354 355 586 2127", "atoms_Å": "Ni 0.000 0.000 0.000; C -1.656 0.007 -0.295; O -2.783 0.012 -0.496"}}, {"species": "Ni(CO)⁺", "spin": "doublet", "⟨S²⟩_in_ωB97M-V": 0.75, "starts_relaxed": {"by the learned potential": 18, "by DFT": 5}, "in_ωB97X-D3(BJ)": {"parts": [{"part": "Ni", "count": 1, "Hirshfeld_charge_e": 0.72, "Hirshfeld_spin": 0.98}, {"part": "CO", "count": 1, "distances_Å": {"Ni–C": 1.92}, "Hirshfeld_charge_e": 0.28, "Hirshfeld_spin": 0.02}], "zero_point_energy_eV": 0.203, "harmonic_wavenumbers_cm⁻¹": "299 299 343 2338", "atoms_Å": "Ni 0.000 0.000 0.000; C -1.889 0.005 -0.340; O -2.987 0.008 -0.537"}}, {"species": "Ni(CO)⁻", "spin": "doublet", "⟨S²⟩_in_ωB97M-V": 0.77, "starts_relaxed": {"by the learned potential": 14, "by DFT": 6}, "in_ωB97X-D3(BJ)": {"parts": [{"part": "Ni", "count": 1, "Hirshfeld_charge_e": -0.65, "Hirshfeld_spin": 1.0}, {"part": "CO", "count": 1, "distances_Å": {"Ni–C": 1.674}, "Hirshfeld_charge_e": -0.34, "Hirshfeld_spin": 0.0}], "zero_point_energy_eV": 0.197, "harmonic_wavenumbers_cm⁻¹": "299 302 597 1984", "atoms_Å": "Ni 0.000 0.000 0.000; C 0.887 1.221 -0.723; O 1.504 2.072 -1.227"}}], "notes_on_the_results": {"doubts": ["ωB97M-V's adiabatic electron affinity is 0.43 eV (53%) below the measured value that our check had for this molecule. CCSD(T) is within 0.11 eV of it.", "ωB97M-V is 0.81 eV from CCSD(T) for e⁻ + Ni(CO) → Ni⁺ + CO + 2 e⁻ (and over 0.35 eV for the vertical ionisation energy, the adiabatic ionisation energy and 4 more thresholds), so the main value is unsure.", "CCSD(T) is unsure, since its triples move it by 1.34 eV for e⁻ + Ni(CO) → Ni⁺ + CO + 2 e⁻ (and over 0.6 eV for the vertical ionisation energy, the adiabatic ionisation energy and 4 more thresholds).", "The double hybrid lies 0.97 eV outside the other functionals' range for e⁻ + Ni(CO) → Ni + CO⁺ + 2 e⁻ (and over 0.6 eV for the adiabatic ionisation energy, the vertical ionisation energy and 3 more thresholds). Either side may be wrong, as where one determinant describes a species badly.", "In r²SCAN-D4, Ni slid away from the electronic state that it started in.", "In the reference determinant of CCSD(T), Ni(CO)⁻ at the neutral's structure is a mixture of spins (⟨S²⟩ is 1.06, against 0.75 for a pure doublet), which makes CCSD(T) less sure."]}, "run_times": ["ωB97X-D3(BJ) relaxations of a neutral species, with its vibrations, and its single points in four functionals and with spin–orbit coupling, and its ions at that structure, its Hartree–Fock orbitals and its dipole in small fields, in PySCF, 3 runs (1 to 3 atoms): 21 to 232 s each on 4 vCPUs (AMD EPYC).", "CCSD(T) in a quadruple-zeta basis, in PySCF, 6 runs (3 atoms): 40 to 307 s each on 8 vCPUs (AMD EPYC, Intel Xeon).", "search over the ions' shapes, conformers and spins, with the learned potential OrbMol-v2 (3 atoms): 14 s on 4 vCPUs (AMD EPYC).", "ωB97X-D3(BJ) relaxations of a cation, with its vibrations, and its single points in four functionals and with spin–orbit coupling, in PySCF, 3 runs (1 to 3 atoms): 26 to 128 s each on 4 vCPUs (AMD EPYC).", "ωB97X-D3(BJ) relaxations of an anion, with its vibrations, and its single points in four functionals and with spin–orbit coupling, in PySCF, 2 runs (1 to 3 atoms): 99 to 317 s each on 4 vCPUs (AMD EPYC).", "CCSD(T) in a quadruple-zeta basis, in PySCF, 5 runs (1 to 2 atoms): 7 to 70 s each on 4 vCPUs (AMD EPYC).", "ωB97X-D3(BJ) relaxations of an anion, in PySCF (2 atoms): 14 s on 4 vCPUs (AMD EPYC)."]}